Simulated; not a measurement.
{"formula": "FeNbO4", "space_group": "Pna2_1", "property": "band gap", "method": {"name": "HSE06, without phonons or spin–orbit coupling", "program": "dft", "known_error": "In our tests on 44 magnetic insulators of 3d metals, HSE06 missed the measured gap, mostly an edge of absorption, by 0.7 eV on average, and was usually too wide."}, "notes": ["HSE06's band edges were sought on its k-mesh, at points where the ground state's bands lie at or near their edges, and where its own levels pointed to a narrower gap. So a place that symmetry doesn't fix is usually taken from those bands, and is only rough.", "Excitations within a partly filled d shell can absorb light far below this gap.", "Coordinates of k are in the reciprocal axes of the conventional cell.", "The remaining notes are on the crystal's structure and ground state.", "r²SCAN+U can choose the wrong magnetic order, or give one to a crystal that really has none."], "caution": "The crystal's structure or ground state is in some doubt; see the notes after the results.", "structure": {"cell": {"a": 5.613, "b": 9.345, "c": 5.014}, "sites": [["Fe", "4a", 0.0728, 0.1186, 0], ["Nb", "4a", 0.077, 0.6285, 0.0231], ["O", "4a", 0.1241, 0.2404, 0.3363], ["O", "4a", 0.1384, 0.0143, 0.6672], ["O", "4a", 0.134, 0.5092, 0.6765], ["O", "4a", 0.1402, 0.7398, 0.3306]], "relaxed_in": "r²SCAN+U (U = 2.5 eV on Fe)", "starting_structure": "a calculated one from the Materials Project"}, "values": {"band_gap_eV": 3.57, "gap_type": "indirect", "valence_top_at": "zone-boundary point k = (0.5, 0.5, 0.5)", "conduction_bottom_at": "near k = (0, 0, 0.43)", "least_direct_gap_eV": 3.74, "least_direct_gap_at": "near k = (0, 0, 0.43)", "sizes_of_the_largest_moments_within_atomic_spheres_μB": {"Fe": 3.95}}, "measured": ["Measured on NbFeO4 (alloy, Pbcn): band gap 2.08 eV (photoelectrochemical spectral response).", "Measured on FeNbO4 (phase not stated): band gap 2.05 eV (indirect, photoelectrolysis quantum efficiency)."], "ground_state": {"method": "r²SCAN+U", "program": "dft", "energy_above_hull_meV_per_atom": 20, "band_gap_eV": 2.59, "magnetic_order": "antiferromagnetic"}, "notes_on_the_results": {"notes": ["The remaining notes are on the crystal's structure and ground state.", "The crystal lies 20 meV per atom above another structure of this formula, a measured one (COD 2002235) in space group P2/c."]}, "run_times": {"this_property": ["HSE06 single point with band energies (24 atoms, 32 k-points, bands at 3 k-points, spin-polarised): 2.4 min on 16 vCPUs (Intel Xeon)."]}}